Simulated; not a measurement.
{"series": "Loss of an alkene from OiPr in MCl3(OiPr), in the gas", "what_changes": "the central atom, M", "about": "These values are gathered from the members' own records, and the series may have further members that aren't given here. A pair of members is compared in the methods that have both. The methods disagree on it if two put it in opposite orders, each by more than any stated margin, and it's otherwise too close to tell if one is within that margin. Signs are counted likewise. A percentage is null where the mean size is within the margin. Agreement between methods doesn't show that they're right.", "quantities": [{"quantity": "the reaction's enthalpy at 298 K, in kJ/mol", "methods_and_checks": ["Single points, in Gaussian bases, on PBE0-D3(BJ) structures, with shared vibrational and spin–orbit terms. CCSD(T) is in a triple-zeta basis, with MP2's correction to quadruple zeta. A member may never have been made. The check that follows covers only the members that are marked as within it. On 16 measured enthalpies of reductive elimination (of H2, CH4, SiH4 or a halogen, mostly from groups 13 and 14), ωB97M-V is off by a mean of 11 kJ/mol (3.7%), and passes the marks that were set beforehand."], "members": [{"member": "TiCl3(OiPr)", "ωB97M-V": 87.2, "PBE0-D3(BJ)": 98.8, "r²SCAN-D4": 93.8, "ωB97M(2)": 97.5, "CCSD(T)": 93.7}, {"member": "ZrCl3(OiPr)", "ωB97M-V": 78.5, "PBE0-D3(BJ)": 90.1, "r²SCAN-D4": 84.9, "ωB97M(2)": 85.2, "CCSD(T)": 81.0}, {"member": "HfCl3(OiPr)", "ωB97M-V": 76.2, "PBE0-D3(BJ)": 87.1, "r²SCAN-D4": 82.0, "ωB97M(2)": 83.7, "CCSD(T)": 77.7}, {"member": "SiCl3(OiPr)", "ωB97M-V": 69.2, "PBE0-D3(BJ)": 76.6, "r²SCAN-D4": 71.5, "ωB97M(2)": 71.8, "CCSD(T)": 66.2}, {"member": "GeCl3(OiPr)", "ωB97M-V": 67.6, "PBE0-D3(BJ)": 75.1, "r²SCAN-D4": 71.0, "ωB97M(2)": 71.0, "CCSD(T)": 66.3}, {"member": "SnCl3(OiPr)", "ωB97M-V": 65.7, "PBE0-D3(BJ)": 73.8, "r²SCAN-D4": 69.8, "ωB97M(2)": 68.8, "CCSD(T)": 64.8}], "agreement": {"margin": 4.0, "all methods": {"on_each_member's_sign": {"agree": 6, "disagree": 0}, "on_each_pair's_order": {"agree": 11, "disagree": 0, "too_close_to_tell": 4}}, "PBE0-D3(BJ) against ωB97M-V": {"on_each_member's_sign": {"agree": 6, "disagree": 0}, "on_each_pair's_order": {"agree": 11, "disagree": 0, "too_close_to_tell": 4}, "mean_difference": 9.52, "mean_absolute_difference_as_percent_of_the_mean_size": 12.8, "mean_absolute_difference_in_changes_between_members_as_percent_of_their_mean_size": 24.5}, "r²SCAN-D4 against ωB97M-V": {"on_each_member's_sign": {"agree": 6, "disagree": 0}, "on_each_pair's_order": {"agree": 11, "disagree": 0, "too_close_to_tell": 4}, "mean_difference": 4.77, "mean_absolute_difference_as_percent_of_the_mean_size": 6.4, "mean_absolute_difference_in_changes_between_members_as_percent_of_their_mean_size": 21.9}, "ωB97M(2) against ωB97M-V": {"on_each_member's_sign": {"agree": 6, "disagree": 0}, "on_each_pair's_order": {"agree": 11, "disagree": 0, "too_close_to_tell": 4}, "mean_difference": 5.6, "mean_absolute_difference_as_percent_of_the_mean_size": 7.6, "mean_absolute_difference_in_changes_between_members_as_percent_of_their_mean_size": 37.4}, "CCSD(T) against ωB97M-V": {"on_each_member's_sign": {"agree": 6, "disagree": 0}, "on_each_pair's_order": {"agree": 11, "disagree": 0, "too_close_to_tell": 4}, "mean_difference": 0.883, "mean_absolute_difference_as_percent_of_the_mean_size": 3.5, "mean_absolute_difference_in_changes_between_members_as_percent_of_their_mean_size": 41.6}}}, {"quantity": "the saddle point's enthalpy over the separate reactants at 298 K, in kJ/mol", "methods_and_checks": ["Single points, in Gaussian bases, on PBE0-D3(BJ) structures, with shared vibrational and spin–orbit terms. CCSD(T) is in a triple-zeta basis, with MP2's correction to quadruple zeta. A member may never have been made. The check that follows covers only the members that are marked as within it. A check on 9 measured activation energies (of β-hydride elimination from alkyls of B, Al and Ga, and of the decay of SiH4, Si2H6 and GeH4) missed its marks, as only 5 gave a saddle in PBE0. With ωB97M-V added for such saddles, 9 of the same cases give one, and ωB97M-V is off by a mean of 10 kJ/mol (6.3%), and most on Si2H6, whose saddle lies under its products. Its changes between like molecules are 83% off, and too few are clear for a verdict."], "members": [{"member": "TiCl3(OiPr)", "ωB97M-V": 191.5, "PBE0-D3(BJ)": 198.2, "r²SCAN-D4": 188.3, "ωB97M(2)": 186.4, "CCSD(T)": 199.2}, {"member": "ZrCl3(OiPr)", "ωB97M-V": 222.9, "PBE0-D3(BJ)": 223.2, "r²SCAN-D4": 208.5, "ωB97M(2)": 220.9, "CCSD(T)": 230.0}, {"member": "HfCl3(OiPr)", "ωB97M-V": 233.8, "PBE0-D3(BJ)": 231.4, "r²SCAN-D4": 215.3, "ωB97M(2)": 232.4, "CCSD(T)": 240.6}, {"member": "SiCl3(OiPr)", "ωB97M-V": 219.9, "PBE0-D3(BJ)": 215.7, "r²SCAN-D4": 201.2, "ωB97M(2)": 224.1, "CCSD(T)": 229.9}, {"member": "GeCl3(OiPr)", "ωB97M-V": 223.3, "PBE0-D3(BJ)": 217.2, "r²SCAN-D4": 201.6, "ωB97M(2)": 225.2, "CCSD(T)": 231.1}, {"member": "SnCl3(OiPr)", "ωB97M-V": 228.9, "PBE0-D3(BJ)": 221.2, "r²SCAN-D4": 204.9, "ωB97M(2)": 227.8, "CCSD(T)": 233.1}], "agreement": {"margin": 4.0, "all methods": {"on_each_member's_sign": {"agree": 6, "disagree": 0}, "on_each_pair's_order": {"agree": 9, "disagree": 1, "too_close_to_tell": 5}}, "PBE0-D3(BJ) against ωB97M-V": {"on_each_member's_sign": {"agree": 6, "disagree": 0}, "on_each_pair's_order": {"agree": 10, "disagree": 0, "too_close_to_tell": 5}, "mean_difference": -2.23, "mean_absolute_difference_as_percent_of_the_mean_size": 2.1, "mean_absolute_difference_in_changes_between_members_as_percent_of_their_mean_size": 38.9}, "r²SCAN-D4 against ωB97M-V": {"on_each_member's_sign": {"agree": 6, "disagree": 0}, "on_each_pair's_order": {"agree": 9, "disagree": 0, "too_close_to_tell": 6}, "mean_difference": -16.8, "mean_absolute_difference_as_percent_of_the_mean_size": 7.6, "mean_absolute_difference_in_changes_between_members_as_percent_of_their_mean_size": 52.8}, "ωB97M(2) against ωB97M-V": {"on_each_member's_sign": {"agree": 6, "disagree": 0}, "on_each_pair's_order": {"agree": 10, "disagree": 0, "too_close_to_tell": 5}, "mean_difference": -0.583, "mean_absolute_difference_as_percent_of_the_mean_size": 1.2, "mean_absolute_difference_in_changes_between_members_as_percent_of_their_mean_size": 24.5}, "CCSD(T) against ωB97M-V": {"on_each_member's_sign": {"agree": 6, "disagree": 0}, "on_each_pair's_order": {"agree": 9, "disagree": 0, "too_close_to_tell": 6}, "mean_difference": 7.27, "mean_absolute_difference_as_percent_of_the_mean_size": 3.3, "mean_absolute_difference_in_changes_between_members_as_percent_of_their_mean_size": 13.6}}}]}